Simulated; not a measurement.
{"title": "On bare rutile SnO₂(110), one Sn atom takes 1 HCOO", "sort": "removal by an acid", "process": "A model of a step in thermal atomic layer etching. Materials and reagents are varied systematically, so this pair needn't be a known or workable etch.", "surface": "bare rutile SnO₂(110). The reacting atom is one of the top Sn atoms, chosen for its low coordination. It starts with 5 O as neighbours.", "notation": "Each energy is that of its equation's right side less the left, so it's negative where energy is released. What isn't in square brackets is a gas.", "series": [{"series": "On oxides, a metal atom takes 1 HCOO", "what_changes": "the surface", "here": "bare rutile SnO₂(110)"}, {"series": "On the (110) face of a rutile dioxide, a metal atom takes 1 HCOO", "what_changes": "the compound", "here": "SnO₂"}, {"series": "On bare rutile SnO₂(110), one Sn atom takes 1 of an anionic ligand", "what_changes": "the ligand", "here": "HCOO"}, {"series": "On bare rutile SnO₂(110), one Sn atom takes one HCOO after another", "what_changes": "their number", "here": 1}], "method": {"slab": "The slab was cut from the bulk crystal, with 4 trilayers, of which the lowest 2 are held. Its back is bare and relaxed. For this record DFT relaxed all but the 72 held atoms of the slab's 144 (Sn₄₈O₉₆), in a periodic cell of 11.71 by 11.71 Å at 70° (1.29 nm²) that is 32.5 Å high.", "dft": "Plane-wave PAW DFT in our DFT code, with a cutoff of 570 eV (around which the plane waves fade out), the Γ point alone, Gaussian smearing of 0.02 eV and a dipole correction. Each gas is one molecule in a box, at the same cutoff. Structures were converged on r²SCAN+rVV10's own forces, to 0.03 eV/Å unless a doubt says otherwise, by our optimiser, in which a learned potential only chooses the next point. Each energy is then a single point with a search for lower electronic states, magnetic ones included. The values in HSE06-D3(BJ), rev-vdW-DF2, RPBE and ωB97M-V are such single points on r²SCAN+rVV10's structures, and not those methods' own minima or saddles. RPBE has no dispersion term, so can put a state that dispersion binds, as it does a large adsorbed molecule, far too high. VASP 6.6.1 repeated r²SCAN+rVV10's single points, with its own PAW datasets and a cutoff of 600 eV.", "search": "Each changed surface was searched with the potential PET-MAD-S 1.6, learned from r²SCAN without spin, with D3(BJ) added, in 432 relaxations from random starts, short hot dynamics, ligands placed anew, hops of anions and hops of protons. Only forms in which every ligand is whole and bonded to the reacting atom, and no other metal atom has moved by over 1.6 Å, were counted. Those counts include a deeper search, from new starts and with more moves of anions, for the surface with 1 HCOO on its Sn atom and 1 H on its O atoms. Molecules' shapes and spins were searched with the learned potential OrbMol-v2. DFT relaxed the lowest one or few of each, and its own lowest is given. A lower form may exist."}, "known_errors": ["This sort missed our check against whether acetylacetone etches oxide powders continuously, a little or not at all, which tests only an order. Over 9 cases, the energy of an atom's whole removal from one flat face in r²SCAN+rVV10 put 7 of 20 like pairs (35%) in the measured order, where the mark was 75% and chance gives 50%. So these energies alone don't tell which oxides an acid etches. No other acid was tested. Split afterwards, 4 of 6 pairs of one valence were right, but only 3 of the other 14. The likely reason is that these energies lack the entropy of the gas that is used up, and so favour a metal that takes more ligands.", "A search with twice the effort and another seed led DFT to a form of one of the changed surfaces over 0.1 eV lower in 11 of 46 repeated cases (by up to 1.33 eV). Those repeats were made without any deeper search. On halides, slabs with 1.5 to 2.1 times the atoms changed 12 cases' energies by 0.076 eV on average (2.1% of their mean size), and by at most 0.22. VASP, on the same structures and where it found the same total moments, changed 26 cases' energies by 0.035 eV on average (1.3% of their mean size), and by at most 0.18. A finer k-mesh changed 24 cases' energies by 0.007 eV on average (0.2% of their mean size), and by at most 0.08.", "With two or more ligands on the atom, one search alone can miss a far lower form. ", "Molecules and crystals passed our check of the changes between like cases, against measured or tabulated enthalpies, which include the vibrations that these energies lack. r²SCAN+rVV10's mean errors, with their shares of the enthalpies' mean size, were 0.17 eV (5%) for 19 sublimations of halides, 0.10 eV (9%) for 13 gaseous dimers and adducts, 0.31 eV (33%) for 9 gas reactions that each exchange two to four F for Cl (half of it from InF₃ alone) and 0.33 eV (35%) for 4 reactions that form gaseous acetylacetonates. In the first two groups its values mostly lie above the enthalpies. On r²SCAN+rVV10's structures the four shares were 4, 8, 50 and 52% in HSE06-D3(BJ); 11, 10, 39 and 46% in rev-vdW-DF2; 43, 42, 41 and 53% in RPBE; 4, 5, 35 and 24% in ωB97M-V.", "Energies are electronic ones, extrapolated to no smearing, with no zero-point, thermal or entropy terms and no spin–orbit coupling. They hold for this slab and coverage, and the slab's size wasn't varied for this case.", "These are differences between minima. No barrier was calculated, nor any decomposition of the ligands, and each gas is the one written molecule, though some would condense or form larger ones."], "doubts": ["Binding on this face changes with the number of layers. On the bare slab, split water is bound about 0.1 eV (6%) more weakly than with five or six."], "values": [{"quantity": "energy to take up the last ligand from its acid", "definition": "[the starting surface] + HCOOH → [the surface with 1 HCOO on its Sn atom and 1 H on its O atoms]", "eV": {"r²SCAN+rVV10": -3.09, "HSE06-D3(BJ)": -2.96, "rev-vdW-DF2": -2.56, "RPBE": -1.67, "ωB97M-V": -3.19, "r²SCAN+rVV10 in VASP": -3.07}, "agreement": "The 4 methods with dispersion agree on the sign, and span 0.63 eV, or 20% of r²SCAN+rVV10's value. RPBE, without dispersion, has the same sign as r²SCAN+rVV10."}], "states": {"about": "All of these are r²SCAN+rVV10's, unless a key names another method. An atom's number is its place in the cell, and a bonded neighbour is any atom within about 1.3 times the sum of the covalent radii. A slab's gap and edges are those of the whole thin slab at its k-points, surface states and underside included, so they aren't the material's own. The dipole is the whole cell's, and is positive where its positive end is on top. Numbers differ from state to state. Positions are those of the reacting atom, its ligands and their bonded neighbours, or of the atoms around a vacancy, with the vacuum along +z.", "each": [{"state": "the starting surface", "formula": "Sn₄₈O₉₆", "bonded_neighbours_Å": {"Sn116": "O104 1.98, O127 2.05, O128 2.05, O134 2.05, O133 2.05"}, "bonds_that_tie_it_to_the_surface_Å": {"Sn116": [1.98, 2.05, 2.05, 2.05, 2.05]}, "bader_charges_e": {"Sn116": 2.53}, "gap_eV": {"r²SCAN+rVV10": 1.44, "HSE06-D3(BJ)": 2.43}, "band_edges_from_the_vacuum_eV": {"r²SCAN+rVV10": {"highest_filled": -7.84, "lowest_empty": -6.4}, "HSE06-D3(BJ)": {"highest_filled": -8.65, "lowest_empty": -6.22}}, "dipole_e_Å": -0.02, "positions_Å": "O104 12.41 4.58 15.33; Sn116 12.40 4.58 17.31; O127 10.38 4.69 17.60; O128 13.00 6.52 17.60; O133 11.81 2.64 17.60; O134 14.43 4.48 17.60"}, {"state": "the surface with 1 HCOO on its Sn atom and 1 H on its O atoms", "formula": "Sn₄₈CH₂O₉₈", "other_starts_relaxed_by_dft_lie_higher_by_eV": [0.04], "bonded_neighbours_Å": {"Sn116": "O127 2.05, O104 2.05, O134 2.07, O133 2.07, O128 2.07, O148 2.14", "H145": "O139 0.96"}, "bonds_that_tie_it_to_the_surface_Å": {"Sn116": [2.05, 2.05, 2.07, 2.07, 2.07]}, "ligands'_bonds_to_metal_atoms_Å": ["HCOO: O146–Sn115 2.15, O148–Sn116 2.14"], "rise_from_its_starting_place_Å": 0.11, "bader_charges_e": {"Sn116": 2.61, "O146": -1.25, "O148": -1.23, "sum over the ligands": -0.66}, "gap_eV": {"r²SCAN+rVV10": 1.5, "HSE06-D3(BJ)": 2.5}, "band_edges_from_the_vacuum_eV": {"r²SCAN+rVV10": {"highest_filled": -7.2, "lowest_empty": -5.7}, "HSE06-D3(BJ)": {"highest_filled": -8.0, "lowest_empty": -5.5}}, "dipole_e_Å": 0.45, "positions_Å": "O104 12.44 4.60 15.37; Sn115 9.79 2.77 17.42; Sn116 12.39 4.57 17.42; O127 10.35 4.73 17.32; O128 13.01 6.54 17.58; O133 11.84 2.58 17.32; O134 14.45 4.48 17.58; O139 11.72 0.00 18.88; H145 11.39 0.45 19.66; O146 10.21 2.94 19.52; C147 11.10 3.67 20.05; O148 12.02 4.34 19.52; H149 11.08 3.70 21.15"}, {"state": "HCOOH", "formula": "CH₂O₂", "bonded_neighbours_Å": {"H1": "O2 0.97"}, "bader_charges_e": {"H1": 0.59, "O4": -1.21}}]}, "run_times": ["r²SCAN+rVV10 relaxation in our DFT code, with the learned potential PET-MAD choosing the steps, 3 runs (144 to 149 atoms): 54 to 77 s each on 16 vCPUs (AMD EPYC).", "r²SCAN+rVV10 single point in our DFT code, with a search for lower electronic states, 3 runs (144 to 149 atoms): 75 to 93 s each on 16 vCPUs (AMD EPYC).", "search for low forms with the learned potential PET-MAD and D3(BJ), 4 runs (147 to 149 atoms): 958 to 3,445 s each on 16 vCPUs (AMD EPYC, Intel Xeon).", "search for low forms with the learned potential PET-MAD and D3(BJ) (144 atoms): 1,638 s on 32 vCPUs (Intel Xeon).", "rev-vdW-DF2 single point in our DFT code, with a search for lower electronic states, 2 runs (144 to 149 atoms): 55 to 80 s each on 16 vCPUs (AMD EPYC).", "RPBE single point in our DFT code, with a search for lower electronic states, 2 runs (144 to 149 atoms): 48 to 53 s each on 16 vCPUs (AMD EPYC).", "HSE06-D3(BJ) single point in our DFT code, with a search for lower electronic states, 2 runs (144 to 149 atoms): 14 to 18 s each on one H200.", "ωB97M-V single point in our DFT code, with a search for lower electronic states, 2 runs (144 to 149 atoms): 31 to 41 s each on one H200.", "search for a molecule's low forms with the learned potential OrbMol-v2 (5 atoms): 11 s on 8 vCPUs (AMD EPYC).", "r²SCAN+rVV10 relaxation of a molecule in our DFT code, with the learned potential OrbMol-v2 choosing the steps (5 atoms): 16 s on 16 vCPUs (AMD EPYC).", "r²SCAN+rVV10 single point of a molecule in our DFT code, with a search for lower electronic states (5 atoms): 40 s on 8 vCPUs (AMD EPYC).", "rev-vdW-DF2 single point of a molecule in our DFT code, with a search for lower electronic states (5 atoms): 21 s on 8 vCPUs (AMD EPYC).", "RPBE single point of a molecule in our DFT code, with a search for lower electronic states (5 atoms): 13 s on 8 vCPUs (AMD EPYC).", "HSE06-D3(BJ) single point of a molecule in our DFT code, with a search for lower electronic states (5 atoms): 28 s on 8 vCPUs (AMD EPYC).", "ωB97M-V single point of a molecule in our DFT code, with a search for lower electronic states (5 atoms): 72 s on 8 vCPUs (AMD EPYC)."]}